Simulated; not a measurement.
{"formula": "Sr3Pd7Ga2", "space_group": "R-3m", "property": "electric field gradients and quadrupole couplings", "method": {"name": "r²SCAN", "program": "our DFT code", "known_error": "In our tests on 74 crystals, 83 quadrupole couplings of various elements lay typically 10% from the measured ones, and within 25% four times in five, though small ones can be far off."}, "notes": ["The gradients are for atoms at rest. Vzz is the tensor's principal value of largest size. A coupling is the size of eQVzz/h, for the isotope's tabulated quadrupole moment Q (Stone, IAEA, INDC(NDS)-0833, 2021). A site's number counts its element's sites in the structure's order."], "caution": "Some of these results are doubtful; see the notes after them.", "values": {"sites": {"Sr1": {"Vzz_1e21_V_per_m2": 5.79, "asymmetry": 0.0, "isotope": "87Sr", "quadrupole_coupling_size_MHz": 42.7, "highest_NQR_line_MHz": 7.12}, "Sr2": {"Vzz_1e21_V_per_m2": null}, "Pd1": {"Vzz_1e21_V_per_m2": -9.14, "asymmetry": 0.0, "isotope": "105Pd", "quadrupole_coupling_size_MHz": 146, "highest_NQR_line_MHz": 43.7}, "Pd2": {"Vzz_1e21_V_per_m2": -10.6, "asymmetry": 0.09, "isotope": "105Pd", "quadrupole_coupling_size_MHz": 169, "highest_NQR_line_MHz": 50.5}, "Ga": {"Vzz_1e21_V_per_m2": -8.55, "asymmetry": 0.0, "Vzz_axis": "along c", "isotope": "69Ga", "quadrupole_coupling_size_MHz": 35.3, "highest_NQR_line_MHz": 17.7}}}, "structure": {"cell": {"a": 5.668, "c": 25.238}, "sites": [["Sr", "3a", 0, 0, 0], ["Sr", "6c", 0, 0, 0.141], ["Pd", "3b", 0, 0, 0.5], ["Pd", "18h", 0.1655, 0.8345, 0.4095], ["Ga", "6c", 0, 0, 0.3323]], "relaxed_in": "r²SCAN", "starting_structure": "a guess, made by putting other elements into another crystal's structure, and relaxing or resizing it with learned potentials"}, "ground_state": {"method": "r²SCAN", "program": "our DFT code", "energy_above_hull_meV_per_atom": 0, "magnetic_order": "none"}, "notes_on_the_results": {"notes": ["In 10²¹ V/m², Vzz comes out as −0.06 (asymmetry 0.00) at Sr2. That isn't given as a value, since it changes much with the k-points.", "By Löwdin's projections, Ga's p orbital along the axis of Vzz holds 0.84 electrons, and the two across it 0.66 each on average. These counts move charge from anions to cations, so they compare only between sites with like neighbours, and to about 0.03 electron. In our tests an imbalance of under 0.2 electron followed the gradient poorly.", "The gradient at Pd1 and Pd2 is what is left of large parts that cancel. In our repeats of gradients over 0.3 × 10²¹ V/m² that passed our other checks, our DFT code's and VASP's sizes differed by over a quarter at 3 of 36 sites of Pd and 12 of 55 of Pt.", "At Sr1, Pd1 and Pd2, a coarser mesh of k-points may change the gradient by up to a quarter, or by 0.04 × 10²¹ V/m² where it is small."]}, "run_times": {"this_property": ["Our DFT code, r²SCAN single point with electric field gradients (12 atoms, 864 k-points): 14 s on 16 vCPUs (AMD EPYC).", "Our DFT code, r²SCAN single point with electric field gradients (12 atoms, 392 k-points): 23 s on 4 vCPUs (AMD EPYC).", "Our DFT code, r²SCAN single point (12 atoms, 392 k-points): 34 s on 4 vCPUs (AMD EPYC).", "Together these used 7.5 vCPU-minutes."]}}